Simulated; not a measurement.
{"formula": "Zn2MoO4(SeO3)", "space_group": "P2_1", "property": "each d shell's own U and V, and the gap and moments with them", "method": {"name": "linear response for U and V in r²SCAN, starting from the crystal as relaxed in r²SCAN", "program": "dft", "settings": {"element": "Mo"}, "run_in": "r²SCAN+U+V", "as_run": ["The DFT code calculated U and V by linear response in r²SCAN, without spin and with no atom moved, and repeated that until they were self-consistent."], "by_quantity": ["band gap: r²SCAN with its own U and V"], "in_general": "U, the repulsion within a d shell, and V, that with the ligands' p shells, come from their occupations' response to shifted levels, self-consistently in r²SCAN, on the ground state's structure and magnetic order. A U belongs to its functional and orbitals, here the 2+ ions'. Gaps missed measured ones by 0.4 eV on average in chlorides, bromides and chalcogenides, and 1 in oxides. MnF₂'s is over 3 eV too narrow. The DFT code calculates the states, their responses and each U and V. Our own scripts take means, gaps and orbitals' shares from its outputs, and the middle of any V that it gives only as a range.", "caveats": ["U and V are calculated, but the orbitals on which they act were chosen here partly for giving gaps nearer to some measured ones, perhaps including this crystal's."]}, "notes": ["The DFT code calculated U and V by linear response in r²SCAN, without spin and with no atom moved, and repeated that until they were self-consistent."], "structure": {"cell": {"a": 5.146, "b": 8.321, "c": 7.228, "beta": 98.66}, "sites": [["Zn", "2a", 0.0345, 0, 0.2726], ["Zn", "2a", 0.4394, 0.1767, 0.9853], ["Mo", "2a", 0.4272, 0.665, 0.4836], ["Se", "2a", 0.0391, 0.8783, 0.8854], ["O", "2a", 0.1664, 0.3426, 0.9512], ["O", "2a", 0.2043, 0.6993, 0.8799], ["O", "2a", 0.2206, 0.514, 0.5517], ["O", "2a", 0.2522, 0.846, 0.4498], ["O", "2a", 0.2594, 0.9773, 0.0489], ["O", "2a", 0.2946, 0.1869, 0.338], ["O", "2a", 0.478, 0.109, 0.7327]], "relaxed_in": "r²SCAN", "starting_structure": "a measured one from the Crystallography Open Database"}, "values": {"mean_U_by_linear_response_in_r²SCAN_in_eV": 3.79, "mean_V_to_the_ligands_by_linear_response_in_r²SCAN_in_eV": 1.26, "band_gap_by_r²SCAN+U+V_in_eV": 4.7, "band_gap_by_r²SCAN+U_with_its_own_U_and_no_V_in_eV": 4.27, "largest_moment_of_an_atom_by_r²SCAN+U+V_in_μB": 0}, "notes_on_the_results": {"notes": ["U: Mo 3.79 eV. V: Mo–O 1.21 eV at 1.75 Å and 1.34 eV at 1.79 Å, with 1.20 to 1.28 eV at lengths between.", "Raising the d levels of one Mo atom drives electrons out of its shell at 0.421 per eV with the potential held, and at 0.160 once the other electrons have responded. U is roughly the difference of those two rates' reciprocals.", "Occupations of the natural d orbitals, out of 1: Mo, 3.79 electrons, 0.39 × 3, 0.36 × 2 of each spin.", "Band gap: U and V give 4.70 eV, the same U alone gives 4.27 eV, and plain r²SCAN gives 4.16 eV.", "Within 0.3 eV of the k-mesh's band edges, the valence band is 81% O p and 17% other orbitals, and the conduction band 42% Mo d, 24% O p, 15% Se p and 20% other orbitals. Here d is counted on the 2+ ions' orbitals, and the other orbitals are all the rest, such as s bands and the other cations' empty shells."]}, "run_times": {"this_calculation": ["r²SCAN+U+V self-consistent Hubbard parameters by DFPT with ground states and bands (22 atoms, 6 k-points, 6-point q-mesh): 6.9 min on 16 vCPUs (AMD EPYC)."]}}